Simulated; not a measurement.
{"formula": "LaAuIn6", "space_group": "P4/mmm", "property": "plasma frequency and Fermi velocity", "method": {"name": "r²SCAN", "program": "The DFT code and BoltzTraP2 26.3.1", "known_error": "In our tests on 28 metals, its plasma frequencies missed the measured ones by 13% in the median and were mostly too high, most of all in the magnets Fe and FeSn, at 1.7 and 2.6 times the measured."}, "notes": ["BoltzTraP2 interpolated the bands from 1568 irreducible k-points. The sums over the Fermi surface are at 300 K, without spin–orbit coupling. The plasma frequency is Drude's, unscreened. All electrons are taken to have one mean free path λ, which isn't calculated. Correlations that make electrons heavier are left out."], "structure": {"cell": {"a": 4.907, "c": 8.709}, "sites": [["La", "1a", 0, 0, 0], ["Au", "1b", 0, 0, 0.5], ["In", "2h", 0.5, 0.5, 0.1542], ["In", "4i", 0, 0.5, 0.3284]], "relaxed_in": "r²SCAN", "starting_structure": "a calculated one from the Alexandria database"}, "values": {"plasma_frequency_eV": 4.03, "rms_fermi_velocity_1e5_m_per_s": 7.5, "resistivity_times_mean_free_path_1e-16_ohm_m2": 24.8, "lowest_plasma_frequency_eV": 3.1, "highest_plasma_frequency_eV": 4.42, "resistivity_times_mean_free_path_along_best_axis_1e-16_ohm_m2": 21.2, "resistivity_times_mean_free_path_along_worst_axis_1e-16_ohm_m2": 37.3}, "ground_state": {"method": "r²SCAN", "program": "dft", "energy_above_hull_meV_per_atom": 63, "magnetic_order": "none"}, "notes_on_the_results": {"notes": ["The plasma frequency is 4.42 eV in the ab plane and 3.10 along c, with a root mean square of 4.03. On their own k-mesh, these sums have 0.29 states per eV and atom at the Fermi level.", "The resistivity times λ is 21.2 × 10⁻¹⁶ Ω m² in the ab plane and 37.3 along c, with a harmonic mean of 24.8."]}, "run_times": {"this_property": ["r²SCAN single point with band energies, 2 runs (8 atoms, 192 k-points): 16 s (bands at 50 k-points) and 26 s (bands at 105 k-points) on 4 vCPUs (Intel Xeon).", "r²SCAN single point with band energies, 7 runs (8 atoms, 192 k-points): from 10 s (bands at 320 k-points) to 33 s (bands at 1,568 k-points) on 16 vCPUs, summing to 1.9 min.", "BoltzTraP2, band interpolation and Boltzmann transport, 5 runs (8 atoms, 5 bands): from 5 s (50 irreducible k-points) to 24 s (1,568 irreducible k-points) on 4 vCPUs (AMD EPYC), summing to 50 s.", "Together these used 37 vCPU-minutes."]}}